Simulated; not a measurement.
{"formula": "Tl2Zr(BO3)2", "space_group": "R-3m", "property": "effective masses", "method": {"name": "r²SCAN+rVV10 without spin–orbit coupling or phonons, as the bare bands' conductivity masses, averaged over each edge's carriers at 300 K", "program": "The DFT code and BoltzTraP2 26.3.1", "known_error": "Without spin–orbit coupling, masses in compounds of Tl, Pb, Bi, Po or At can be far off, and in our tests on two lead chalcogenides were about four times the measured ones or more."}, "notes": ["A carrier's mass is the harmonic mean over directions.", "The distance to the next band is the least at one k-point, among the states within 0.1 eV of the edge.", "Spin–orbit coupling on its heavy atoms can change the masses markedly.", "Coordinates of k are in the reciprocal axes of the conventional cell.", "The remaining notes are on the crystal's structure and ground state.", "The gap in r²SCAN+rVV10 is typically 20 to 30% too narrow, by our tests.", "With spin–orbit coupling a gap in r²SCAN+rVV10 is usually too narrow, so it needn't be nearer the real one than the gap without."], "caution": "Some of these results are doubtful; see the notes after them.", "structure": {"cell": {"a": 5.31, "c": 18.854}, "sites": [["Tl", "6c", 0, 0, 0.211], ["Zr", "3a", 0, 0, 0], ["B", "6c", 0, 0, 0.3973], ["O", "18h", 0.1494, 0.8506, 0.6019]], "relaxed_in": "r²SCAN+rVV10", "starting_structure": "a calculated one, made by putting other elements into a structure from the Materials Project or the Crystallography Open Database and relaxing it with the learned potential PET-OMat"}, "values": {"electron_mass_mₑ": 1.1, "electron_masses_by_direction_mₑ": {"in the ab plane": 1.4, "along c": 0.79}, "electron_density_of_states_mass_mₑ": 4.8, "effective_density_of_conduction_states_at_300_K_per_cm3": 2.7e+20, "conduction_bottom_at": "zone-boundary point k = (0, 0.5, 1)", "distance_to_the_next_conduction_band_eV": 0.54, "hole_mass_mₑ": 2.1, "hole_masses_by_direction_mₑ": {"in the ab plane": 1.5, "along c": 9.4}, "hole_density_of_states_mass_mₑ": 4.3, "effective_density_of_valence_states_at_300_K_per_cm3": 2.2e+20, "valence_top_at": "Γ", "distance_to_the_next_valence_band_eV": 0.32}, "ground_state": {"method": "r²SCAN+rVV10", "program": "dft", "energy_above_hull_meV_per_atom": 0, "magnetic_order": "none"}, "notes_on_the_results": {"notes": ["HSE06 puts the valence top at zone-boundary point k = (0, 0.5, 1), so the holes' masses may differ from these.", "The remaining notes are on the crystal's structure and ground state.", "The crystal's strongest bonds, judged by their lengths, formed layers before its relaxation, and now form a three-dimensional network."]}, "run_times": {"this_property": ["r²SCAN+rVV10 single point with band energies, 2 runs (11 atoms, 108 k-points): 7 s (bands at 2 k-points) and 13 s (bands at 49 k-points) on 4 vCPUs (Intel Xeon).", "r²SCAN+rVV10 single point with band energies, 4 runs (11 atoms, 108 k-points): from 7 s (bands at 290 k-points) to 9 s (bands at 320 k-points) on 16 vCPUs (AMD EPYC), summing to 32 s.", "BoltzTraP2, band interpolation and Boltzmann transport (11 atoms, 4 bands, 558 irreducible k-points): 9 s on 4 vCPUs (Intel Xeon).", "Together these used 10 vCPU-minutes."]}}